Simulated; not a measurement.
{"formula": "NaYbCu2F8", "space_group": "I422", "property": "effective masses", "method": {"name": "r²SCAN without spin–orbit coupling or phonons, as the bare bands' conductivity masses, averaged over each edge's carriers at 300 K", "program": "The DFT code and BoltzTraP2 26.3.1"}, "notes": ["A carrier's mass is the harmonic mean over directions.", "The distance to the next band is the least at one k-point, among the states within 0.1 eV of the edge.", "A density-of-states mass is that of one band with both spins which would hold as many carriers.", "Spin–orbit coupling on its heavy atoms can change the masses markedly.", "The moments are held in their order, which a real crystal may have lost at 300 K. Another order, even of nearly the same energy, can halve or double a heavy mass.", "Values are capped at 50 mₑ. A heavier mass is only rough, and the interpolation's noise can make it far too light.", "Coordinates of k are in the reciprocal axes of the conventional cell.", "The remaining notes are on the crystal's structure and ground state.", "r²SCAN binds trivalent Yb too weakly, by about 0.6 eV for each Yb atom beyond its usual error, and divalent YbCl₂ by 0.4, in our tests against measurement. It also puts Yb's filled 4f levels too high, which narrows the gap of a compound of divalent Yb or closes it.", "Beside the open 4f shell of trivalent Ce, Eu or Yb, the gap in r²SCAN usually opens at the 4f levels, and was 4 to 8 times too narrow in our tests on five oxides.", "r²SCAN can choose the wrong magnetic order, or give one to a crystal that really has none."], "caution": "Some of these results are doubtful; see the notes after them.", "values": {"electron_mass_mₑ": "over 50", "electron_masses_by_direction_mₑ": {"in the ab plane": "over 50", "along c": "over 50"}, "electron_density_of_states_mass_mₑ": 20, "effective_density_of_conduction_states_at_300_K_per_cm3": 2.3e+21, "conduction_bottom_at": "zone-boundary point k = (0, 0, 1)", "distance_to_the_next_conduction_band_of_its_spin_eV": 4.33, "distance_to_the_conduction_bottom_of_the_other_spin_eV": 1.12, "hole_mass_mₑ": 20, "hole_masses_by_direction_mₑ": {"in the ab plane": 16, "along c": 45}, "hole_density_of_states_mass_mₑ": 8.4, "effective_density_of_valence_states_at_300_K_per_cm3": 6.2e+20, "valence_top_at": "zone-boundary point k = (0, 0, 1)", "distance_to_the_next_valence_band_of_its_spin_eV": 0.01, "distance_to_the_valence_top_of_the_other_spin_eV": 0.14}, "structure": {"cell": {"a": 5.322, "c": 10.172}, "sites": [["Na", "2a", 0, 0, 0], ["Yb", "2b", 0, 0, 0.5], ["Cu", "4d", 0, 0.5, 0.25], ["F", "16k", 0.1703, 0.3077, 0.6211]], "relaxed_in": "r²SCAN", "starting_structure": "a calculated one from the Alexandria database"}, "ground_state": {"method": "r²SCAN", "program": "dft", "energy_above_hull_meV_per_atom": 0, "magnetic_order": "ferrimagnetic"}, "notes_on_the_results": {"notes": ["Electrons, whose edge lies at the zone-boundary point k = (0, 0, 1): 93 mₑ in the ab plane and 530 along c, with a harmonic mean of 130. Their density-of-states mass, that of one band with both spins which would hold as many carriers as all their valleys do, is 20.4 mₑ. At the edge's own wavevector, the next band of its spin lies 5.82 eV higher. Among the states within 0.1 eV of the edge, that vertical distance falls to about 4.33 eV. The other spin's edge lies about 1.12 eV higher.", "HSE06 puts the valence top in the other spin, so the holes' masses may differ from these.", "HSE06 puts the conduction bottom in the other spin, so the electrons' masses may differ from these.", "The gap of these bands, 0.93 eV, is well under HSE06's, 5.23, but HSE06 can overstate the gaps of such compounds, so either may be the nearer."], "on_the_method": {"known_error": "We have no test on magnets or on bands as narrow as its electrons' and holes', whose masses depend strongly on the functional, and whose real carriers often hop as small polarons."}}, "run_times": {"this_property": ["r²SCAN single point with band energies, 4 runs (12 atoms, 256 k-points, spin-polarised): from 20 s (bands at 46 k-points) to 82 s (bands at 320 k-points) on 16 vCPUs, summing to 2.4 min.", "BoltzTraP2, band interpolation and Boltzmann transport (12 atoms, 8 bands, 66 irreducible k-points): 10 s on 4 vCPUs (Intel Xeon).", "Together these used 39 vCPU-minutes."]}}